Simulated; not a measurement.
{"formula": "Cs2PbZr3O8", "space_group": "R3m", "property": "orbital make-up of the electronic states", "method": {"name": "r²SCAN, with Löwdin's projections of the states", "program": "our DFT code", "known_error": "In our tests on 61 crystals, our DFT code and VASP agreed within 0.05 eV on a centre and 1 point on a share nine times in ten, but another choice of orbitals often changes a share by 10 to 60% of itself, and typically moves a centre by 0.1 eV, or by 0.3 for an early metal's d and 0.7 for a metal's p."}, "notes": ["Our DFT code projects the states on free atoms' orbitals, made orthogonal by Löwdin's method, and our own script averages over energy, so counts and shares are approximate.", "A shell's centre is the mean energy of the middle 80% of its filled states, over all its element's atoms, and its marks are the means around their 10% and 90% points. Its count includes its share of the bonds, so a formally empty shell has one too.", "What a shell has below the lowest energy that is counted, as in the 2s bands of N, O and F, is left out, so its count can be short.", "Energies are from the valence-band top, and states are counted down to −12 eV, or −17 for Cs 5p and Pb 6s. A shell may have gaps between its marks, so its centre is a mean and needn't be a level. Weight in a distant band can pull a mark far out, and the centre too.", "The shares of the highest filled and the lowest empty state are means over any states that are degenerate with them. Those within 0.3 eV can differ, since a flatter band nearby can outweigh that state.", "The rest of the states lies in shells that aren't named, such as most elements' outer s, or in no orbital, as between the atoms. Most metals' empty p shells aren't projected on, so their neighbours' counts and shares take in part of that weight.", "The empty d shell of Cs isn't projected on, so the other atoms' shares take in part of that weight.", "These states are calculated without spin–orbit coupling, which would split Cs 5p and Pb 6p.", "The remaining notes are on the crystal's structure and ground state.", "The gap in r²SCAN is typically 20 to 30% too narrow, by our tests.", "With spin–orbit coupling a gap in r²SCAN is usually too narrow, so it needn't be nearer the real one than the gap without."], "structure": {"cell": {"a": 6.518, "c": 21.734}, "sites": [["Cs", "3a", 0, 0, 0], ["Cs", "3a", 0, 0, 0.3652], ["Pb", "3a", 0, 0, 0.5961], ["Zr", "9b", 0.1697, 0.8303, 0.8312], ["O", "3a", 0, 0, 0.2174], ["O", "3a", 0, 0, 0.7872], ["O", "9b", 0.1468, 0.8532, 0.1177], ["O", "9b", 0.176, 0.824, 0.5508]], "relaxed_in": "r²SCAN", "starting_structure": "a calculated one from the Alexandria database"}, "values": {"filled_shells": {"Cs 5p": {"electrons_per_atom": 5.9, "centre_eV": -7.06, "lower_mark_eV": -7.7, "upper_mark_eV": -6.2}, "Pb 6s": {"electrons_per_atom": 1.7, "centre_eV": -5.56, "lower_mark_eV": -7.0, "upper_mark_eV": -0.3}, "Pb 6p": {"electrons_per_atom": 1.2, "centre_eV": -2.02, "lower_mark_eV": -4.2, "upper_mark_eV": -0.2}, "Zr 4d": {"electrons_per_atom": 1.8, "centre_eV": -2.73, "lower_mark_eV": -3.8, "upper_mark_eV": -1.3}, "O 2p": {"electrons_per_atom": 5.0, "centre_eV": -1.82, "lower_mark_eV": -3.4, "upper_mark_eV": -0.4}}, "shares_within_0.3_eV_of_the_valence_band_top_percent": {"O 2p": 80, "Pb 6s": 8, "Pb 6p": 6, "Zr 4d": 2, "the rest": 3}, "shares_within_0.3_eV_of_the_conduction_band_bottom_percent": {"Zr 4d": 31, "Pb 6p": 26, "O 2p": 10, "Pb 6s": 4, "the rest": 29}, "shares_of_the_highest_filled_state_percent": {"O 2p": 78, "Pb 6s": 10, "Pb 6p": 7, "Zr 4d": 1, "the rest": 3}, "shares_of_the_lowest_empty_state_percent": {"Pb 6p": 38, "Pb 6s": 9, "Zr 4d": 8, "O 2p": 8, "the rest": 36}}, "ground_state": {"method": "r²SCAN", "program": "our DFT code", "energy_above_hull_meV_per_atom": 50, "magnetic_order": "none"}, "notes_on_the_results": {"notes": ["The highest energy at which Cs 5p holds most of the states is −6.65 eV, with no empty range between that and the next filled states."]}, "run_times": {"this_property": ["Our DFT code, r²SCAN single point with density of states (14 atoms, 5×5×5 k-mesh, 10×10×10 k-mesh for the density of states): 40 s on 16 vCPUs (Intel Xeon)."]}}